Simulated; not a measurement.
{"formula": "Cu2ZnAl", "space_group": "Fm-3m", "property": "optical response and colour of a metal", "method": {"name": "r²SCAN", "program": "dft", "known_error": "In our tests on 21 metals, its reflectance near 633 nm missed the measured one by 4 percentage points in the median, but by 19 to 28 in copper, TiN and AuAl₂, and in an earlier test by 38 in VN."}, "notes": ["The spectrum is that of independent particles, without local fields or spin–orbit coupling. The free electrons' damping isn't calculated, but taken as 0.1 eV. The transitions between bands are smeared by 0.1 eV, and their lifetimes, which would smooth peaks and dips, are left out.", "A reflectance is a flat surface's at normal incidence, and the colour is that of its mirror reflection in daylight. They and ε are means over polarisations. The film is free-standing and has that mean ε, and the sunlight is AM1.5G. The sphere is far smaller than the wavelength, and a value for a range is a mean over photon energy.", "r²SCAN puts the filled d bands of Cu too high, so any transitions from them begin too low, in a true metal by some tenths of an eV.", "The lowest plasmon is taken as the first energy at which ε₁ rises through zero with an ε₂ under 2, or under 5 if that zero is sharp. The strongest peak of energy loss can lie far higher."], "values": {"unscreened_plasma_energy_of_free_electrons_eV": 8.54, "lowest_plasmon_eV": 1.59, "interband_onset_eV": null, "width_of_clear_window_above_plasmon_eV": 0.0, "reflectance_percent": {"450 nm": 64, "550 nm": 61, "633 nm": 56, "650 nm": 54}, "permittivity_at_633_nm": {"ε1": 6.2, "ε2": 27}, "interband_ε2": {"0.5 eV": 1.8, "0.75 eV": 0.52, "1 eV": 0.24, "1.25 eV": 0.15, "1.5 eV": 0.52, "2 eV": 27, "3 eV": 18, "5 eV": 5.1}, "colour_CIELAB": {"L*": 82, "a*": -2, "b*": -3, "C*": 4}, "sunlight_absorbed_by_an_opaque_piece_percent": 29, "daylight_through_a_10_nm_film_percent": 15, "absorption_of_a_small_sphere_in_water_um2_per_um3": {"400 to 700 nm": 11, "700 to 1350 nm": 7.5}, "mean_interband_ε2_from_800_to_2500_nm": 0.46}, "structure": {"cell": {"a": 5.868}, "sites": [["Cu", "8c", 0.25, 0.25, 0.25], ["Zn", "4a", 0, 0, 0], ["Al", "4b", 0.5, 0.5, 0.5]], "relaxed_in": "r²SCAN", "starting_structure": "a calculated one from the Materials Project"}, "ground_state": {"method": "r²SCAN", "program": "dft", "energy_above_hull_meV_per_atom": 12, "magnetic_order": "none"}, "notes_on_the_results": {"notes": ["With the transitions between bands, the lowest plasmon lies at 1.59 eV, where the mean ε₁ rises through zero and ε₂, with the free electrons' part, is 3.8. With such a loss a zero counts only if its width is under a fifth of its energy, and this one's width is 0.09 eV, which depends on the assumed damping.", "Up to 8 eV, the mean ε₂ of the transitions between bands has a local peak of 28 at 2.2 eV. It is already over 1 at 0.3 eV, the lowest energy that is looked at, so no onset is given. But it falls under 1 higher up. Counting only energies below 5 eV, it stays there longest from 0.61 eV, and that stretch ends at 1.55 eV. It is over 1 at the plasmon, so no clear window, in which it would stay under 1, opens there.", "Between 0.5 and 5 eV, a small sphere of it in water absorbs with its most prominent peak at 1.55 eV, where its cross-section for each volume is 55 μm² per μm³ and ε is −3.4 + 3.0i. By 5 eV that cross-section has risen further, to 104. The sphere's plasmon needs ε₁ near −3.5 and a small ε₂."]}, "run_times": {"this_property": ["r²SCAN single point with independent-particle optics (4 atoms, 11×11×11 k-mesh, 44 bands, k·p interpolation between the k-points): 19 s on 4 vCPUs (AMD EPYC)."]}}